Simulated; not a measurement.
{"formula": "Ba2Pd3P", "space_group": "Pmm2", "property": "Bader charges", "method": {"name": "r²SCAN, with Bader's analysis of the density", "program": "our DFT code", "known_error": "In our tests on over 100 crystals, our DFT code's and VASP's mean charges of an element differed by 0.01 e in the median, and by about 0.3 e at most, in perchlorates, where our DFT code's match a calculation with all the electrons."}, "notes": ["Sites are numbered by element in the order of the structure's list, and are given only where an element's atoms differ by 0.05 e or more.", "A Bader charge is not an oxidation state: in a salt it's usually smaller, and in an alloy it also counts how the atoms share the space.", "Our own script averages the atoms' charges, and gives any maximum of the density on a bond between two like atoms of a non-metal or metalloid to those atoms.", "Electrons between the atoms, as in an electride, count as an atom's unless the density has a maximum there."], "values": {"mean_charges_e": {"Ba": 1.3, "Pd": -0.63, "P": -0.71}, "charges_of_unlike_sites_e": {"Pd1": -0.76, "Pd2": -0.54, "Pd3": -0.59}, "mean_basin_volumes_Å3": {"Ba": 26.4, "Pd": 25.2, "P": 23.4}}, "structure": {"cell": {"a": 4.249, "b": 4.632, "c": 7.714}, "sites": [["Ba", "1a", 0, 0, 0], ["Ba", "1c", 0.5, 0, 0.4961], ["Pd", "1b", 0, 0.5, 0.3382], ["Pd", "1b", 0, 0.5, 0.6849], ["Pd", "1d", 0.5, 0.5, 0.1229], ["P", "1d", 0.5, 0.5, 0.8185]], "relaxed_in": "r²SCAN", "starting_structure": "a calculated one from the Alexandria database"}, "ground_state": {"method": "r²SCAN", "program": "our DFT code", "energy_above_hull_meV_per_atom": 95, "magnetic_order": "none"}, "run_times": {"this_property": ["Our DFT code, r²SCAN single point with Bader charges (6 atoms, 576 k-points): 44 s on 4 vCPUs (Intel Xeon)."]}}